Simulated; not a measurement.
{"property": "capture of carriers at a defect's level", "host": "germanium", "formula": "Ge", "space_group": "Fd-3m", "defect": "a vacancy of Ge", "symbol": "v_Ge", "level": "(0/-1)", "series": ["Capture at the levels of v_Ge in germanium", "Capture at the (0/-1) level of v_Ge in germanium, alone and with a neighbouring defect", "Capture at the (0/-1) level of defects on a site of Ge in germanium", "Capture at the (0/-1) level of a vacancy on a group-IV site, in several hosts"], "method": "Every value is calculated by DFT, and not measured, in our plane-wave PAW DFT code. Each is under its method's name: the screened hybrid HSE06; DD-r²SCAN, which is r²SCAN with a share of 1/ε∞ = 0.065 of unscreened exact exchange; the middle-range hybrid HISS; or plain r²SCAN, whose gap is too narrow. The cell has 216 sites, on the measured lattice (at 298 K, doi:10.1107/S0021889875010965), with a shifted 2×2×2 k-mesh and smooth cutoffs centred on 360 eV (HSE06 and HISS) and 390 eV (DD-r²SCAN and r²SCAN). The defect's runs and the band edges take large frozen cores for Ge. Each charge's start came from a search of many sites, shapes and spins in r²SCAN and HSE06, on an earlier build. HSE06 relaxed those starts. To find two states that a downhill path joins, one charge's structure is then given the other charge and relaxed. Each method relaxed both states at those spins, and followed each along the line through the minima, with closed shells kept unpolarised. Lower electronic states were searched for at both minima's structures, and not at the other points. The points take a looser SCF tolerance than the default, which moved a test's energy by under 0.2 meV. Where the carrier leaves its orbital on the defect, the difference of the two curves is extended as a straight line. Levels have Kumagai and Oba's correction (Phys. Rev. B 89, 195205), and count from that method's own band edges. Cross-sections follow Alkauskas, Yan and Van de Walle (Phys. Rev. B 90, 075202), on each method's anharmonic curves. All take HSE06's electron–phonon coupling with the bands within 26 meV of the edge, uncorrected for the cell's charge, and a point charge's Sommerfeld factor at HSE06's harmonic mean mass. That analysis is by our own code. There is no spin–orbit coupling, dispersion term, vibrational entropy or narrowing of the gap by vibrations.", "lab_check": {"result": "This kind missed most of the marks that were set before it was compared with measurements. Only its levels passed. The figures are HSE06's, mostly for Si, Ge and GaN, and no gate oxide or silicon nitride was checked.", "levels": "Passed in HSE06 and DD-r²SCAN, and missed in the other two. 55 of 57 were found, and missed by 0.13 eV on average (10% of the gap), and by up to 0.67. DD-r²SCAN's missed by 0.13, HISS's by 0.18 and r²SCAN's by 0.28. Differences within a host missed by 0.14 eV, which is 90% of their mean size, though those over 0.2 eV had the right sign in 93% of pairs. The only three in oxides (Ga₂O₃ and ZnO) were all about 0.4 eV too shallow (34 to 71% of their depth). HSE06's gaps of GaN and AlN are 8% too narrow, and the other hybrids' 5 to 16% too wide. Oxides' gaps may be further off.", "relaxation_energies": "Missed. 20 were too large by 0.17 eV on average (53% of the measured mean), as an offset and not a factor, and the other hybrids' were larger still. In GaN about 0.07 eV of that comes from how the measured ones are defined. Changes within a host were good to 28%, and those over 0.1 eV had the right sign in 96% of pairs. Ten phonon energies were 37% too low, largely as they leave out the ions beyond the cell.", "light": "Missed. All 16 energies were too low, by 0.45 eV on average (17%; DD-r²SCAN's missed by 12% and HISS's by 11%) and by up to 1.3 in ZnO, though changes over 0.2 eV within a host all had the right sign. Ten widths in GaN were within 11% on average, but their order was unreliable.", "cross_sections": "Missed badly. 30 of 44 got a value. The 16 that release under three times their relaxation energy were off by a median factor of 10, and by up to 10⁵. The other 14 were off by a median factor of about 6,000, and by up to 10¹⁰ or more, nearly all too low, as were all 7 at attractive centres.", "barriers": "Missed. The cross-sections' own had a value for only 11, which missed by 0.02 eV on average, or as much as their size. Of the 16 classical barriers on the curves, 8 were under 0.1 eV, and the rest were 0.12 to 2.3 eV. So a high barrier or a small cross-section here doesn't show that the real capture is slow."}, "known_error": "A random sample, of 69 levels of 25 defects, was repeated in HSE06 in a cell about twice as large, at one k-point. In gaps over 2 eV the levels moved by 0.3% of the gap on average, the relaxation energies by 1.5% of their mean and the barriers by 5% of theirs. In narrower gaps those were 1.3%, 7% and 27%, the last mostly in a few cases. Cross-sections typically moved under twofold, but at worst by over 10⁵ (in Ge). By the later, fuller set of those repeats, about one in nine distances between the minima, and one in seven Huang–Rhys factors, moved by 10% or more. Searching 26 crossings in all coordinates changed their barriers by about 20% of their mean, and lowered 5 by over 0.1 eV. In a small cell, VASP's HSE06 repeated 172 sums of the two relaxation energies to 0.3% of their mean in the wider gaps, and to 0.5% in the narrower. In one more it ended in another electronic state, and was 55% higher. A barrier that rests on an extended curve is rough. Searching 61 defects again, with three times the random moves, found a lower state at 7 of their 183 stable charges (4%).", "definitions": "Q is the mass-weighted distance along the straight line from the higher charge's minimum (x = 0) to the lower's (x = 1). A charge's relaxation energy is its energy at the other's structure above its own minimum. Its phonon energy is from the cell's curvature along Q about that minimum, and its Huang–Rhys factor counts the phonons in its relaxation. A barrier on the curves is the least classical energy at which the two states meet, with the carrier at its band's edge. Tunnelling or a crossing off the line can make a real activation energy far lower, and a repulsive centre's field adds to it. Marcus's is (released − λ)²/4λ, for the mean relaxation energy λ, where the two are within twofold. A capture is inverted if it releases more than the final charge's relaxation energy. Light's energies are vertical ones, between the level and that band's edge. They're given where they lie in the gap and both charges keep the carrier on the defect, and don't show that it glows. A width is at half height, for a Gaussian. It takes one vibration along the line for all those in the cell, and so is narrower than they would give wherever soft and stiff ones both take part. A cross-section is for direct capture by many phonons alone, into one final structure, and is the coefficient over √(3kT/m), with the density-of-states mass. It leaves out capture through excited or hydrogen-like states, other vibrations, Auger capture and light, so a real one can be far larger. The carrier is taken to be in its band, though many oxides trap holes by themselves. A host's atom between the sites, with an empty site beside it, has sometimes just swung aside by about 1 Å, with its bonds whole. A small v is a vacancy.", "notes_with_values_in_HSE06_unless_they_name_another_method": ["Some of these results are doubtful; see the notes after them."], "band_gap_eV": {"HSE06": 0.79, "DD-r²SCAN": 0.7, "HISS": 1.06, "r²SCAN": 0.45}, "level_above_valence_band_eV": {"HSE06": 0.22, "DD-r²SCAN": 0.21, "HISS": 0.33, "r²SCAN": 0.15}, "distance_between_the_minima_u½Å": {"HSE06": 2.39, "DD-r²SCAN": 2.3, "HISS": 2.84, "r²SCAN": 1.64}, "longest_move_of_an_atom_Å": {"HSE06": 0.11, "DD-r²SCAN": 0.09, "HISS": 0.12, "r²SCAN": 0.06}, "states": [{"charge": 0, "net_spin_μB": 0, "structure_in_HSE06": "A 4-fold site of Ge is empty.", "relaxation_energy_eV": {"HSE06": 0.04, "DD-r²SCAN": 0.02, "HISS": 0.08, "r²SCAN": 0.02}, "phonon_energy_meV": {"HSE06": 8, "DD-r²SCAN": 4, "HISS": 10, "r²SCAN": 7}, "Huang_Rhys_factor": {"HSE06": 4.8, "DD-r²SCAN": 5.2, "HISS": 8.6, "r²SCAN": 2.5}}, {"charge": -1, "net_spin_μB": 1, "structure_in_HSE06": "A 4-fold site of Ge is empty.", "relaxation_energy_eV": {"HSE06": 0.03, "DD-r²SCAN": 0.03, "HISS": 0.11, "r²SCAN": 0.02}, "phonon_energy_meV": {"HSE06": 9, "DD-r²SCAN": 9, "HISS": 11, "r²SCAN": 8}, "Huang_Rhys_factor": {"HSE06": 3.4, "DD-r²SCAN": 3.4, "HISS": 10.0, "r²SCAN": 2.1}}], "electron_capture": {"reaction": "v_Ge(0) + e⁻ → v_Ge(-1)", "centre": "neutral", "energy_released_eV": {"HSE06": 0.57, "DD-r²SCAN": 0.5, "HISS": 0.73, "r²SCAN": 0.3}, "barrier_rests_on_an_extended_curve_in": "HSE06, DD-r²SCAN, HISS and r²SCAN", "barrier_on_the_curves_eV": {"HSE06": 1.2, "DD-r²SCAN": "1.6 to over 2.5, by where the extension begins", "HISS": 0.83, "r²SCAN": 0.89}, "Marcus's_barrier_eV": {"HSE06": 2.09, "DD-r²SCAN": 2.16, "HISS": 1.07, "r²SCAN": 1.16}, "emitted_light_eV": {"HSE06": 0.54, "DD-r²SCAN": 0.47, "HISS": 0.63, "r²SCAN": 0.28}, "its_width_at_0_K_eV": {"HISS": 0.08}, "absorbed_light_that_frees_the_carrier_eV": {"HSE06": 0.61, "DD-r²SCAN": 0.52, "HISS": 0.82, "r²SCAN": 0.32}, "doubts_on_the_cross_section": "In HSE06 the capture releases over three times its relaxation energy, where one vibration gives far too little, and other routes usually take over.", "direct_multiphonon_cross_section_at_300_K_cm²": {"HSE06": "under 1e-24", "HISS": "under 1e-24", "r²SCAN": "under 1e-24"}, "in_HSE06": {"coupling_eV_per_u½Å": 0.0047, "coupling_taken_at": "v_Ge(-1)", "Sommerfeld_factor_at_300_K": 1.0}}, "hole_capture": {"reaction": "v_Ge(-1) + h⁺ → v_Ge(0)", "centre": "attractive", "energy_released_eV": {"HSE06": 0.22, "DD-r²SCAN": 0.21, "HISS": 0.33, "r²SCAN": 0.15}, "barrier_rests_on_an_extended_curve_in": "HSE06, HISS and r²SCAN", "barrier_on_the_curves_eV": {"HSE06": 0.32, "DD-r²SCAN": "not found, as too few points count", "HISS": "0.2 to 1.0, by where the extension begins", "r²SCAN": "0.4 to 1.3, by where the extension begins"}, "Marcus's_barrier_eV": {"HSE06": 0.24, "DD-r²SCAN": 0.32, "HISS": 0.14, "r²SCAN": 0.25}, "emitted_light_eV": {"HSE06": 0.18, "DD-r²SCAN": 0.18, "HISS": 0.24, "r²SCAN": 0.13}, "its_width_at_0_K_eV": {"HSE06": 0.04, "DD-r²SCAN": 0.03, "HISS": 0.06, "r²SCAN": 0.03}, "absorbed_light_that_frees_the_carrier_eV": {"HSE06": 0.25, "DD-r²SCAN": 0.24, "HISS": 0.44, "r²SCAN": 0.17}, "no_cross_section": "No usable electron–phonon coupling was obtained."}, "agreement_between_methods": {"the_level_lies": {"in the gap's lower half": "HSE06, DD-r²SCAN, HISS and r²SCAN"}, "the_electron's_capture_is": {"inverted": "HSE06, DD-r²SCAN, HISS and r²SCAN"}, "the_hole's_capture_is": {"inverted": "HSE06, DD-r²SCAN, HISS and r²SCAN"}, "range_of_λ_among_the_hybrids_as_percent_of_its_mean": 134}, "atoms_in_HSE06": {"orbital_that_takes_the_carrier": "By Löwdin's projections at x = 0.5 and one k-point, which can make like atoms differ, it has 16% on Ge2 (mostly p) and 16% on Ge1 (mostly p), and 21% on the half of the atoms that is furthest from the defect.", "bonds_and_near_distances_that_change_most_Å_from_0_to_-1": ["Ge2–Ge1 3.163 → 3.266", "Ge3–Ge4 3.164 → 3.081", "Ge4–Ge1 3.488 → 3.407", "Ge2–Ge6 2.564 → 2.525", "Ge5–Ge1 2.564 → 2.526", "Ge5–Ge9 2.509 → 2.477", "Ge6–Ge8 2.509 → 2.477", "Ge9–Ge11 2.484 → 2.465", "Ge8–Ge10 2.484 → 2.465"], "shortest_distances_between_a_vacancy's_neighbours_Å": ["Ge–Ge 3.16 → 3.08 (4.00 in the perfect crystal)", "Ge–Ge 3.16 → 3.27 (4.00 in the perfect crystal)", "Ge–Ge 3.49 → 3.41 (4.00 in the perfect crystal)", "Ge–Ge 3.49 → 3.41 (4.00 in the perfect crystal)", "Ge–Ge 3.49 → 3.41 (4.00 in the perfect crystal)", "Ge–Ge 3.49 → 3.41 (4.00 in the perfect crystal)"], "columns": "atom | place at x = 0, in Å from the defect's middle | move to x = 1, in Å | moments at x = 0 and 1, in μB", "nearest_atoms": ["Ge1 | 1.12 1.34 -1.12 | 0.04 -0.09 -0.04 | 0.00 0.15", "Ge2 | -1.12 1.34 1.12 | -0.04 -0.09 0.04 | 0.00 0.15", "Ge3 | 1.12 -1.34 1.12 | -0.03 0.02 -0.03 | 0.00 0.01", "Ge4 | -1.12 -1.34 -1.12 | 0.03 0.02 0.03 | 0.00 0.01", "Ge5 | 2.68 0.03 -2.68 | 0.05 0.03 -0.05 | 0.00 0.05", "Ge6 | -2.68 0.03 2.68 | -0.05 0.03 0.05 | 0.00 0.05", "Ge7 | 2.68 -0.03 2.68 | -0.02 0.01 -0.02 | 0.00 0.00", "Ge8 | -4.16 1.41 4.16 | -0.04 0.00 0.04 | 0.00 0.03", "Ge9 | 4.16 1.41 -4.16 | 0.04 0.00 -0.04 | 0.00 0.03", "Ge10 | -5.61 0.01 5.61 | -0.02 0.00 0.02 | 0.00 0.01", "Ge11 | 5.61 0.01 -5.61 | 0.02 0.00 -0.02 | 0.00 0.01"]}, "curves_in_HSE06": {"columns": "x | Q in u½Å | the cell's energy in eV above its own minimum, of v_Ge(0) | of v_Ge(-1). Brackets mark a point that the curve leaves out, as one charge's electrons are changing their state there or before it, and a dash one that wasn't obtained.", "points": ["-6.43 | -15.36 | 2.610 | (2.645)", "-4.84 | -11.55 | 1.409 | (1.444)", "-3.33 | -7.95 | 0.627 | (0.665)", "-1.86 | -4.43 | 0.177 | (0.223)", "0.00 | 0.00 | 0.000 | (0.031)", "0.25 | 0.60 | 0.003 | 0.035", "0.50 | 1.19 | 0.010 | 0.015", "0.75 | 1.79 | 0.022 | 0.004", "1.00 | 2.39 | 0.038 | 0.000", "2.54 | 6.06 | (0.248) | 0.127", "4.30 | 10.27 | (0.820) | 0.646", "5.72 | 13.66 | (1.629) | 1.423", "7.19 | 17.17 | – | 2.611"]}, "repeats": {"HSE06_in_64_sites_at_one_k_point": "It gave no curves.", "HSE06_in_440_sites_at_one_k_point": {"level_above_valence_band_eV": 0.21, "distance_u½Å": 2.99, "relaxation_energies_eV": [0.06, 0.09], "barriers_eV": {"hole": 0.12}, "cross_sections_at_300_K_cm²": {"electron": "under 1e-24", "hole": 1e-14}}}, "host_crystal": {"primitive_cell_Å": ["0.0000 2.8289 -2.8289", "-2.8285 -2.8288 0.0000", "0.0000 2.8289 2.8289"], "supercell_matrix": [[3, 6, 3], [3, 0, 3], [3, 0, -3]], "nearest_image_Å": 17, "means_over_directions_in_HSE06": {"optical_permittivity": 15.36, "static_permittivity": 15.4}, "masses_of_one_band_and_valley_in_HSE06": {"electron": {"density_of_states": 0.21, "harmonic_mean": 0.12}, "hole": {"density_of_states": 0.39, "harmonic_mean": 0.077}}}, "notes_on_the_results": {"notes_with_values_in_HSE06_unless_they_name_another_method": ["In the search for starts v_Ge(0) had another spin within 0.1 eV, so its spin is undecided.", "In the search for starts v_Ge(-1) had another spin within 0.1 eV, so its spin is undecided.", "In HSE06 and r²SCAN the carrier changes its orbital on the defect between the minima. The curves keep to one orbital, so barriers beyond that change are less sure.", "In DD-r²SCAN the range of the electron's barrier includes an extension from a point at which two orbitals seem to mix, which tends to be too high.", "In DD-r²SCAN the curves leave out one or more points at or between the minima, from where the energy or slope breaks from their trend, so barriers beyond that are less sure.", "In DD-r²SCAN and r²SCAN the carrier's orbital reaches across much of the cell, so its values may depend on the cell's size."]}, "run_times": ["HSE06 relaxation and search for lower electronic states in our DFT code, 3 runs (215 atoms): 33 to 45 s each on one H200.", "HSE06 in our DFT code: both charges' relaxations, the points of both curves, and the searches for lower electronic states, 3 runs (63 to 439 atoms): 59 to 596 s each on one H200.", "HSE06 relaxation of the perfect supercell, and band edges in the primitive cell, in our DFT code (216 atoms): 15 s on one H100.", "HSE06 electron–phonon couplings with the band edges in our DFT code, 2 runs (215 to 439 atoms): 239 to 917 s each on one H100.", "DD-r²SCAN in our DFT code: both charges' relaxations, the points of both curves, and the searches for lower electronic states (215 atoms): 691 s on one H200.", "DD-r²SCAN relaxation of the perfect supercell, and band edges in the primitive cell, in our DFT code (216 atoms): 21 s on one H200.", "HISS in our DFT code: both charges' relaxations, the points of both curves, and the searches for lower electronic states (215 atoms): 328 s on one H200.", "HISS relaxation of the perfect supercell, and band edges in the primitive cell, in our DFT code (216 atoms): 36 s on one H200.", "r²SCAN in our DFT code: both charges' relaxations, the points of both curves, and the searches for lower electronic states (215 atoms): 2,560 s on 32 vCPUs (AMD EPYC).", "r²SCAN relaxation of the perfect supercell, and band edges in the primitive cell, in our DFT code (216 atoms): 46 s on 32 vCPUs (AMD EPYC).", "HSE06 relaxation of the perfect supercell, and band edges in the primitive cell, in our DFT code, 2 runs (64 to 440 atoms): 11 to 20 s each on one H200.", "HSE06 search for the two states' crossing in all coordinates, in our DFT code, 2 runs (215 atoms): 1,428 to 3,943 s each on one H200."]}